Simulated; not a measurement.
{"formula": "LiGaCl3", "space_group": "Pnma", "property": "dielectric response", "method": {"name": "r²SCAN perturbation theory, at 0 K", "program": "dft", "known_error": "In our tests against measurements, in r²SCAN, electronic permittivities of main-group and closed-shell compounds were typically 4% too high (65 crystals), and static ones under 20 were 4% off (85, mostly measured at room temperature)."}, "notes": ["The indices and the reflectance, at normal incidence, hold well below the gap and above the vibrations, and the polarisability is by Clausius and Mossotti's relation. A single permittivity is a mean over directions, and the single index and the reflectance follow from the mean electronic permittivity. The principal indices are listed lowest first, and the birefringence is their spread.", "Tensors have x along a and y in the plane of a and b, and a Born tensor is that of the atom at its site's listed position, with a row for each direction of the field. An element's sites are numbered in the structure's order.", "The listed frequencies are harmonic, at Γ and transverse, with each degenerate set given once. Stability away from Γ wasn't calculated.", "The remaining notes are on the crystal's structure and ground state.", "The gap of a halide in r²SCAN is typically 25 to 35% too narrow, by our tests."], "values": {"static_permittivity": 9.04, "electronic_permittivity": 3.12, "ionic_permittivity": 5.91, "refractive_index": 1.77, "principal_refractive_indices": [1.764, 1.767, 1.769], "birefringence": 0.005, "reflectance_below_the_gap": 0.077, "electronic_polarisability_Å3_per_formula_unit": 11.2, "static_permittivity_tensor": [[8.27, 0, 0], [0, 9.7, 0], [0, 0, 9.14]], "electronic_permittivity_tensor": [[3.11, 0, 0], [0, 3.13, 0], [0, 0, 3.12]], "born_charges_e": [{"site": "Li", "mean": 1.27, "tensor": [[1.28, -0.07, -0.05], [0.04, 1.22, -0.15], [0.02, 0.17, 1.31]]}, {"site": "Ga1", "mean": 2.14, "tensor": [[1.82, 0, -0.11], [0, 2.46, 0], [-0.18, 0, 2.14]]}, {"site": "Ga2", "mean": 2.18, "tensor": [[2.06, 0, 0.12], [0, 2.24, 0], [0.01, 0, 2.25]]}, {"site": "Cl1", "mean": -1.1, "tensor": [[-1.27, 0, 0.74], [0, -0.93, 0], [0.58, 0, -1.11]]}, {"site": "Cl2", "mean": -1.16, "tensor": [[-0.65, 0, 0.22], [0, -0.95, 0], [0.11, 0, -1.87]]}, {"site": "Cl3", "mean": -1.17, "tensor": [[-0.88, 0.34, -0.35], [0.21, -1.44, 0.62], [-0.21, 0.55, -1.18]]}, {"site": "Cl4", "mean": -1.14, "tensor": [[-1.39, 0.57, -0.03], [0.55, -1.19, -0.31], [-0.09, -0.26, -0.84]]}], "infrared_active_frequencies_cm-1": [38, 59, 59, 73, 75, 83, 85, 92, 100, 102, 113, 117, 119, 124, 125, 127, 134, 134, 138, 143, 147, 148, 152, 172, 178, 183, 198, 203, 210, 225, 226, 234, 241, 264, 285, 290, 310, 311, 313, 318, 340, 343, 366, 367], "permittivity_that_each_adds": [0.0, 0.04, 0.04, 0.12, 0.01, 0.17, 0.0, 0.19, 0.21, 0.14, 0.0, 0.0, 0.0, 0.19, 0.08, 0.02, 0.15, 0.87, 0.19, 0.06, 0.02, 0.04, 0.02, 0.37, 0.0, 0.57, 1.15, 0.22, 0.05, 0.35, 0.01, 0.09, 0.0, 0.07, 0.14, 0.03, 0.01, 0.14, 0.01, 0.06, 0.01, 0.04, 0.0, 0.0], "other_optical_frequencies_cm-1": [39, 44, 45, 56, 61, 61, 62, 64, 67, 69, 72, 77, 81, 81, 88, 90, 94, 95, 98, 99, 104, 106, 110, 110, 115, 116, 117, 121, 124, 127, 129, 130, 134, 135, 137, 139, 143, 144, 145, 148, 151, 151, 168, 168, 177, 177, 181, 183, 184, 193, 198, 211, 211, 225, 228, 237, 238, 240, 266, 293, 305, 307, 312, 318, 319, 326, 329, 332, 338, 338, 341, 367, 370], "highest_polar_longitudinal_frequency_cm-1": 367}, "structure": {"cell": {"a": 15.115, "b": 9.711, "c": 6.147}, "sites": [["Li", "8d", 0.1309, 0.0109, 0.1154], ["Ga", "4c", 0.0062, 0.25, 0.5484], ["Ga", "4c", 0.358, 0.25, 0.0857], ["Cl", "4c", 0.1122, 0.25, 0.2922], ["Cl", "4c", 0.3437, 0.25, 0.448], ["Cl", "8d", 0.0324, 0.0666, 0.7649], ["Cl", "8d", 0.2205, 0.5719, 0.4524]], "relaxed_in": "r²SCAN", "starting_structure": "a measured one from the Crystallography Open Database"}, "ground_state": {"method": "r²SCAN", "program": "dft", "energy_above_hull_meV_per_atom": 0, "magnetic_order": "none"}, "notes_on_the_results": {"notes": ["Of the 5.91 that the ions add to the mean permittivity, 1.15 comes from the vibration at 198 cm⁻¹ (kinetic energy 74% Li and 23% Cl), 0.87 from that at 134 cm⁻¹ (46% Cl, 42% Li and 12% Ga) and 0.57 from that at 183 cm⁻¹ (55% Li and 37% Cl). The lowest vibration that adds 0.1 or more is at 73 cm⁻¹ (83% Cl and 16% Ga), and adds 0.12. The polar vibrations' mean frequency, weighted by what each adds and taken over inverse squares, is 144 cm⁻¹. That leaves out those under 73 cm⁻¹, which together add only 0.08.", "The lowest optical vibration's kinetic energy is 56% Cl and 41% Ga, and the highest one's 48% Ga and 47% Cl.", "The structure's symmetry forbids piezoelectricity."]}, "run_times": {"this_property": ["r²SCAN DFPT Γ-point phonons, permittivity and Born charges with their ground state (40 atoms, 12 k-points, further k-points of its own for the field's response): 3.5 min on 16 vCPUs (Intel Xeon)."]}}